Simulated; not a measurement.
{"material": "amorphous SiO₂/largely crystalline HfO₂ with an oxide layer of 50% Cs and 50% Te", "family": "dipole layers between amorphous silica and largely crystalline hafnia", "design": {"dopant": "Te", "codopant": "Cs", "share": 50}, "added_cations_1e14_per_cm2": {"Cs": 3.63, "Te": 3.63}, "method": "Learned potentials made this structure. NEP89 quenched the two films, and PET-MAD relaxed them, and then, with every mass set to 25 u, melted the middle of the stack at 5000 K, held it at 3200 K for 4.5 ps, cooled it to 1400 K in 9 ps and then to 100 K, and relaxed it. r²SCAN at 500 eV (PAW, Γ point, dipole correction) then relaxed it for up to 12 steps, towards 0.12 eV/Å. Atoms tagged 0 stayed where the potentials put them, and those tagged 2 moved as one body. The undoped stacks' and crystalline oxides' values were calculated beforehand in the DFT code, with the same PAW files. A threshold shift is the vacuum step of a blank, which is the same stack with a layer of HfO₂, less this stack's.", "check_against_measurements": "This method missed its check: for six elements, differences between mean shifts were 0.32 V off, where 0.25 was allowed and predicting no change gives 0.44. That supports a large change's direction, and not its size. The other quantities are unchecked. No measured shift was compared for Cs. No measured shift was compared for Te.", "limits": "There is no silicon channel, gate metal or fixed charge, and the layer was put at the interface by hand. The potentials have no explicit long-range electrostatics. PET-MAD's energies favour large dipoles more than r²SCAN's do, so it probably exaggerates differences between layers. The slab's free faces can set its gap. The melt's height is fixed by an assumed volume for each oxide, which the added thickness mostly repeats.", "note": "This is one small glass. Its step scatters from glass to glass by 0.6 to 1.2 V, depending on the layer, so only the mean of many is a prediction. A state's shares are as the DFT code divides it among the atoms, and another division would give other shares.", "zero_of_the_shifts": "The blank only adds HfO₂ to HfO₂, which should shift nothing, yet its vacuum step lies 0.26 ± 0.05 V from that of the stack with no layer, for an unknown cause. So the zero of these shifts is unsure by about that much, and those from the blank were mostly more negative than the measured ones.", "threshold_shift_of_all_cells_V": {"mean": -1.445, "standard_error": 0.093, "cells": 127, "mean_from_the_stack_with_no_layer": -1.183}, "r2SCAN": {"vacuum_step_hafnia_less_silica_eV": -0.383, "slab_gap_eV": 3.346, "highest_filled_state_shares": {"Si": 0.0, "O": 0.78, "Hf": 0.04, "Te": 0.18, "Cs": 0.0}, "lowest_empty_state_shares": {"Si": 0.0, "O": 0.39, "Hf": 0.08, "Te": 0.46, "Cs": 0.06}, "threshold_shift_V": -1.021, "largest_force_left_eV_per_angstrom": 0.974, "dopants": {"Cs": {"effective_coordination_number": 5.02, "oxygen_bond_angstrom": 3.056, "share_of_its_oxygens_on_Si": 0.32, "share_of_its_oxygens_on_Hf": 0.53}, "Te": {"effective_coordination_number": 3.47, "oxygen_bond_angstrom": 1.939, "share_of_its_oxygens_on_Si": 0.07, "share_of_its_oxygens_on_Hf": 0.71}}, "Si_O_Si_bridges": 48, "oxygens_on_one_Si": 1, "O_O_bonds": 0}, "structure_from_the_learned_potentials": {"cell_angstrom": [10.5, 10.5, 30.0], "elements": "Si O Si O O Si Si O Si O O O O Si O Si O O O O Si O Si O O Si Si Si O O O O Si O O Si O O O Si O O O Si O Si O O O O O O O Si Si O O O O O O O Si Si Si O Si O O Si O O O Hf O O O Hf Hf O Hf O O O O O O O O O O Hf O O O Hf O O O Hf O O O O O Hf O O O Hf O Hf O Hf Hf O Hf O O O O O Hf Hf O Hf Hf O O O Hf O Hf Hf O O Hf O O O Hf O Hf Hf Te O Cs O Cs O O Cs O O O O Cs O O Te Te Te", "tags": "000011000110111111111010000111101010110101001101010011001110000000001100122111212212122122211111112122112221221221221211122211112212211221222111111111111111111111", "positions_angstrom": [[4.75, 7.036, 8.514], [2.42, 5.132, 5.768], [0.911, 1.338, 6.033], [9.968, 1.146, 5.264], [5.67, 0.592, 11.737], [7.348, 5.639, 9.177], [4.015, 5.354, 6.146], [6.361, 6.863, 8.724], [9.177, 10.267, 5.697], [10.272, 8.111, 9.783], [6.959, 2.887, 11.848], [8.077, 5.046, 7.867], [1.969, 3.864, 12.368], [4.265, 0.68, 10.913], [6.356, 4.632, 10.013], [0.145, 8.221, 11.364], [3.117, 4.433, 10.11], [9.819, 4.582, 12.26], [4.542, 0.784, 9.319], [2.144, 8.837, 9.149], [1.751, 4.676, 9.257], [4.184, 5.686, 7.755], [2.939, 8.462, 10.498], [8.884, 2.545, 7.979], [4.571, 6.675, 5.358], [6.017, 2.934, 6.121], [1.333, 4.062, 6.362], [7.001, 1.386, 11.263], [1.765, 7.851, 11.517], [6.014, 5.8, 15.348], [3.489, 9.798, 11.225], [9.097, 10.41, 7.337], [0.475, 3.595, 11.702], [2.568, 8.235, 5.377], [3.504, 2.036, 11.376], [8.727, 3.839, 7.006], [10.458, 9.766, 11.875], [7.039, 1.291, 9.642], [7.56, 3.459, 5.916], [6.318, 4.359, 11.617], [10.188, 4.301, 6.369], [8.313, 0.68, 11.894], [1.618, 2.688, 5.527], [0.97, 7.788, 8.73], [1.425, 6.244, 8.984], [9.854, 0.693, 11.359], [4.386, 8.223, 7.454], [0.103, 2.017, 11.951], [6.209, 0.022, 7.373], [9.851, 0.748, 9.764], [0.701, 8.116, 7.195], [10.209, 9.089, 5.177], [0.578, 3.945, 10.125], [3.368, 3.657, 11.509], [6.171, 10.5, 5.743], [0.667, 1.459, 7.633], [8.567, 5.972, 10.21], [4.748, 4.298, 12.131], [4.103, 7.419, 10.0], [5.818, 1.536, 5.282], [7.659, 10.104, 5.167], [1.819, 3.884, 7.884], [4.148, 8.184, 5.831], [5.887, 1.155, 8.483], [1.2, 8.951, 5.891], [4.926, 4.071, 5.729], [9.696, 1.158, 8.223], [5.078, 9.391, 5.242], [2.555, 7.557, 17.286], [8.833, 5.81, 11.817], [1.77, 10.483, 5.903], [5.759, 2.565, 7.692], [4.204, 7.786, 20.932], [4.276, 2.486, 24.408], [0.275, 9.489, 22.82], [6.438, 6.232, 19.184], [6.625, 4.206, 21.171], [2.667, 0.75, 19.467], [6.941, 7.736, 23.306], [0.526, 10.276, 15.338], [4.278, 5.984, 24.407], [3.132, 0.736, 24.83], [9.395, 0.701, 20.685], [5.574, 7.734, 24.778], [6.688, 7.806, 21.223], [0.277, 5.988, 22.82], [5.526, 9.488, 22.822], [2.156, 4.598, 17.463], [0.322, 4.236, 24.775], [8.051, 2.486, 23.017], [8.054, 5.986, 23.015], [2.758, 7.808, 19.46], [10.336, 7.938, 16.854], [9.016, 5.98, 19.16], [1.396, 4.348, 21.041], [5.17, 5.943, 20.706], [6.551, 2.15, 19.009], [4.136, 0.765, 20.932], [8.382, 4.236, 24.828], [10.455, 6.007, 20.729], [5.523, 2.487, 22.821], [3.134, 7.737, 24.829], [9.124, 2.63, 19.062], [1.419, 0.676, 21.16], [0.272, 2.485, 22.817], [9.527, 2.485, 24.405], [3.131, 4.236, 24.833], [8.887, 5.798, 14.916], [5.573, 4.235, 24.777], [9.53, 9.485, 24.408], [6.693, 0.711, 21.163], [9.526, 5.985, 24.405], [0.325, 0.737, 24.777], [2.679, 4.086, 19.392], [1.69, 4.236, 23.304], [2.804, 9.487, 23.018], [10.465, 2.48, 20.681], [5.526, 5.985, 22.82], [1.995, 0.505, 17.319], [1.26, 9.52, 19.159], [1.442, 7.752, 21.13], [8.384, 0.738, 24.832], [4.278, 9.486, 24.407], [6.94, 0.736, 23.307], [3.49, 10.044, 14.873], [10.491, 9.427, 20.756], [7.84, 7.712, 19.606], [3.84, 2.42, 19.018], [2.801, 2.487, 23.019], [2.804, 5.985, 23.018], [5.314, 9.547, 20.679], [5.574, 0.738, 24.779], [1.69, 0.735, 23.303], [0.069, 9.769, 17.445], [4.18, 4.114, 20.849], [8.052, 9.486, 23.024], [1.692, 7.736, 23.304], [3.611, 5.965, 19.332], [8.383, 7.733, 24.832], [0.324, 7.737, 24.776], [6.94, 4.236, 23.304], [9.358, 4.255, 20.924], [7.99, 0.693, 19.157], [5.348, 2.406, 20.636], [1.145, 6.32, 17.076], [1.329, 2.42, 19.256], [3.775, 7.222, 14.43], [7.305, 5.452, 12.347], [5.1, 3.183, 16.425], [8.96, 0.468, 17.352], [9.342, 7.695, 21.071], [10.054, 3.044, 16.105], [3.833, 9.536, 19.151], [1.027, 6.422, 19.02], [6.716, 9.462, 19.161], [9.635, 7.22, 12.19], [8.446, 9.138, 14.461], [9.254, 9.193, 19.084], [7.763, 4.384, 17.14], [7.618, 6.091, 16.232], [7.932, 4.251, 19.351], [2.188, 0.695, 15.41]]}, "structure_after_r2SCAN": {"cell_angstrom": [10.5, 10.5, 30.0], "elements": "Si O Si O O Si Si O Si O O O O Si O Si O O O O Si O Si O O Si Si Si O O O O Si O O Si O O O Si O O O Si O Si O O O O O O O Si Si O O O O O O O Si Si Si O Si O O Si O O O Hf O O O Hf Hf O Hf O O O O O O O O O O Hf O O O Hf O O O Hf O O O O O Hf O O O Hf O Hf O Hf Hf O Hf O O O O O Hf Hf O Hf Hf O O O Hf O Hf Hf O O Hf O O O Hf O Hf Hf Te O Cs O Cs O O Cs O O O O Cs O O Te Te Te", "tags": "000011000110111111111010000111101010110101001101010011001110000000001100122111212212122122211111112122112221221221221211122211112212211221222111111111111111111111", "positions_angstrom": [[4.75, 7.036, 8.514], [2.42, 5.132, 5.768], [0.911, 1.338, 6.033], [9.968, 1.146, 5.264], [5.621, 0.592, 11.719], [7.355, 5.629, 9.24], [4.015, 5.354, 6.146], [6.361, 6.863, 8.724], [9.177, 10.267, 5.697], [10.26, 8.185, 9.722], [6.908, 2.854, 11.785], [8.077, 5.046, 7.867], [1.868, 3.852, 12.353], [4.22, 0.667, 10.891], [6.281, 4.562, 9.914], [0.125, 8.25, 11.312], [3.022, 4.393, 10.099], [9.711, 4.577, 12.331], [4.531, 0.804, 9.303], [2.17, 8.824, 9.104], [1.667, 4.669, 9.262], [4.184, 5.686, 7.755], [2.93, 8.445, 10.469], [8.884, 2.545, 7.979], [4.571, 6.675, 5.358], [6.017, 2.934, 6.121], [1.333, 4.062, 6.362], [6.968, 1.352, 11.239], [1.743, 7.849, 11.456], [5.821, 5.394, 14.979], [3.483, 9.768, 11.197], [9.097, 10.41, 7.337], [0.346, 3.642, 11.708], [2.568, 8.235, 5.377], [3.357, 1.961, 11.347], [8.727, 3.839, 7.006], [10.491, 9.807, 11.837], [7.045, 1.239, 9.62], [7.56, 3.459, 5.916], [6.196, 4.295, 11.52], [10.188, 4.301, 6.369], [8.282, 0.647, 11.862], [1.618, 2.688, 5.527], [0.97, 7.788, 8.73], [1.386, 6.236, 8.961], [9.832, 0.707, 11.347], [4.386, 8.223, 7.454], [0.012, 2.05, 11.949], [6.209, 0.022, 7.373], [9.848, 0.757, 9.752], [0.701, 8.116, 7.195], [10.209, 9.089, 5.177], [0.47, 3.98, 10.121], [3.244, 3.586, 11.483], [6.171, 10.5, 5.743], [0.667, 1.459, 7.633], [8.441, 5.97, 10.395], [4.64, 4.178, 12.064], [4.092, 7.394, 9.991], [5.818, 1.536, 5.282], [7.659, 10.104, 5.167], [1.819, 3.884, 7.884], [4.148, 8.184, 5.831], [5.887, 1.155, 8.483], [1.2, 8.951, 5.891], [4.926, 4.071, 5.729], [9.696, 1.158, 8.223], [5.078, 9.391, 5.242], [2.716, 7.637, 16.826], [8.659, 5.882, 12.16], [1.77, 10.483, 5.903], [5.759, 2.565, 7.692], [4.454, 7.864, 20.489], [4.574, 2.548, 23.97], [0.573, 9.552, 22.382], [6.674, 6.372, 18.721], [7.021, 4.247, 20.618], [2.953, 0.81, 19.0], [7.24, 7.798, 22.867], [0.846, 10.146, 14.93], [4.576, 6.047, 23.969], [3.43, 0.799, 24.392], [9.691, 0.744, 20.318], [5.872, 7.796, 24.34], [6.947, 7.856, 20.792], [0.576, 6.05, 22.381], [5.824, 9.55, 22.383], [2.272, 4.712, 17.113], [0.621, 4.298, 24.336], [8.35, 2.548, 22.578], [8.352, 6.048, 22.576], [3.013, 7.89, 19.007], [10.456, 7.959, 16.478], [9.263, 6.065, 18.77], [1.678, 4.416, 20.587], [5.437, 6.064, 20.241], [6.818, 2.128, 18.573], [4.414, 0.826, 20.473], [8.68, 4.298, 24.389], [10.726, 6.092, 20.313], [5.821, 2.549, 22.383], [3.432, 7.799, 24.391], [9.372, 2.63, 18.706], [1.715, 0.743, 20.711], [0.57, 2.547, 22.379], [9.825, 2.547, 23.966], [3.429, 4.299, 24.394], [8.529, 6.349, 13.888], [5.871, 4.297, 24.339], [9.828, 9.547, 23.97], [6.984, 0.758, 20.722], [9.825, 6.047, 23.967], [0.624, 0.799, 24.339], [2.974, 4.138, 18.961], [1.988, 4.298, 22.866], [3.102, 9.549, 22.579], [10.775, 2.51, 20.264], [5.824, 6.048, 22.382], [2.257, 0.594, 16.856], [1.535, 9.59, 18.715], [1.725, 7.819, 20.696], [8.682, 0.8, 24.394], [4.576, 9.548, 23.968], [7.238, 0.798, 22.868], [3.81, 9.978, 14.599], [10.78, 9.482, 20.342], [8.11, 7.785, 19.191], [4.131, 2.483, 18.546], [3.099, 2.549, 22.581], [3.103, 6.047, 22.58], [5.584, 9.604, 20.239], [5.872, 0.8, 24.341], [1.988, 0.798, 22.864], [0.325, 9.788, 17.022], [4.516, 4.185, 20.392], [8.35, 9.549, 22.586], [1.99, 7.798, 22.865], [3.853, 6.039, 18.898], [8.681, 7.795, 24.393], [0.623, 7.8, 24.338], [7.238, 4.298, 22.865], [9.623, 4.311, 20.457], [8.281, 0.718, 18.788], [5.623, 2.438, 20.168], [1.306, 6.404, 16.68], [1.608, 2.479, 18.812], [3.824, 7.125, 13.943], [7.028, 5.406, 12.295], [5.742, 2.6, 15.885], [9.254, 0.502, 16.934], [9.613, 7.762, 20.675], [10.487, 2.98, 15.837], [4.112, 9.596, 18.692], [1.226, 6.597, 18.595], [6.978, 9.51, 18.725], [9.654, 7.29, 12.119], [8.421, 9.363, 14.426], [9.519, 9.272, 18.698], [8.217, 4.422, 16.161], [7.476, 6.012, 15.53], [8.231, 4.287, 18.974], [2.461, 0.622, 14.953]]}, "run_times": ["melt and quench of 2 cells with the learned potential PET-MAD, 64 runs (162 atoms): 2,031 to 5,428 s each on 4 vCPUs (AMD EPYC, Intel Xeon).", "r²SCAN relaxation, 127 runs (162 atoms): 138 to 1,164 s each on 16 vCPUs (AMD EPYC, Intel Xeon).", "HSE06 single point, 4 runs (162 atoms): 661 to 1,314 s each on 16 vCPUs (AMD EPYC, Intel Xeon)."]}